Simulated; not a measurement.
{"step": "CCNC* → C2* + CN*", "face": "CoAl(110)", "about": "Part of a network of reactions for the thermal atomic layer deposition of CoAl on itself. The slab was cut from the crystal at rev-vdW-DF2's lattice (a = 2.839 Å), and is 6.2 Å thick, with its lowest 50% of atoms held and Al and Co outermost. It's the face that NiAl and RhAl have lowest in rev-vdW-DF2, and its surface energy is 5% above that of CoAl's own lowest, (210), at the middle of the film's range of chemical potentials. In rev-vdW-DF2's tests of this slab with Cl, CO and an adatom, a finer k-mesh than the energies' moved an energy of adsorption by up to 0.02 eV (0.8%), a wider cell (where the site was the same) by 0.006 eV (0.3%), and more held layers by 0.04 eV (1.9%), where the percentages are of those energies' mean size. The clean slab has no moment in rev-vdW-DF2, but r²SCAN+rVV10 has a magnetic state that is 41 meV an atom lower, which isn't used.", "method": "Plane-wave PAW DFT in our DFT code. rev-vdW-DF2 made the structures and vibrations, from starts that learned potentials proposed, and r²SCAN+rVV10, optB88-vdW and RPBE are single points on those structures. optB88-vdW is close kin to rev-vdW-DF2, so their agreement shows little, and RPBE has no dispersion, so it binds large fragments too weakly. A star marks what is adsorbed. Each fragment is alone in its cell on a clean face, where a film that grows is crowded and rough. Energies are electronic, with no zero-point energy unless they say so. The slab is Al32Co32, with its lowest 32 atoms held, in a cell of 0.91 nm² by 22.5 Å, with a dipole correction. Its k-mesh is 2×2 shifted for structures and 3×3 shifted for energies, which are extrapolated from a Gaussian smearing of 0.2 eV. Each energy had a search for lower electronic states. rev-vdW-DF2's also tested for a magnet, and the other methods have spin only where it found one. Wavenumbers are with the slab held still, so by the reduced mass the stretch of a bond to one of its atoms is too low, by up to about half where that atom is much the lighter. Reactants and products are each at their lowest found, and apart, from runs that aren't among those timed here. Atoms count as bonded within 1.22 times the sum of their covalent radii plus 0.1 Å, and hollows of different stacking aren't told apart.", "search": "The learned potential PET-MAD began 18 scans and 40 guesses with the bonds half made, and refined the lowest, which it also tried at 24 other places. Another learned potential climbed from 32 copies of the lowest tops. DFT tried 4 of the lowest paths, and a lower one may exist. Moves between sites and conformers are taken to be faster than the step. One calculator jumped between all these structures, which is the likely cause of any warning on its trajectory's energy.", "known_errors": ["Against 15 barriers of small molecules on Ru, Rh, Ir and NiAl, derived from measurements (three are those of functionals that match molecular beams, one of them RPBE), the mean absolute error was 0.41 eV (46% of the mean size) in rev-vdW-DF2, 0.50 (55%) in r²SCAN+rVV10, 0.35 (39%) in optB88-vdW and 0.16 (18%) in RPBE. On average rev-vdW-DF2 put the 7 from the gas 0.56 eV (77%) too low, the 5 splittings on the surface 0.29 eV (31%) too low and the 3 recombinations 0.28 eV (22%) too high. In rev-vdW-DF2, 29 differences between them of over 0.2 eV (0.87 on average) were 58% off, and 86% had the right sign. So rev-vdW-DF2 missed our pass mark (0.2 eV and 25%, with differences under 50% off and 85% right in sign). RPBE met it. Trends between faces are barely tested. No measured case had a halogen, a precursor or a large ligand, or was on Mo or a silicide.", "No measured case had B, Si, P, a bare cluster or a C–C scission, and the error in an energy of formation grows with each atom.", "A random 162 steps were searched again on PET-MAD alone, about three times as hard and from another seed. In rev-vdW-DF2 its top was over 0.1 eV lower (about 14% of a typical barrier) in 24, and that much higher in 11. Only 10 of the lower ones were converged saddles that lead to the products, and those were at most 0.5 eV lower.", "As a test of the program alone, VASP made r²SCAN+rVV10 single points on the same structures for 1099 steps of smaller fragments without spin. Its barriers differed from our DFT code's by a mean 0.004 eV (0.6% of their mean size), and by at most 0.03."], "outcome": "The top is a saddle that was converged on DFT's forces, with a negative curvature along its mode. DFT relaxations from its two sides gave the structures before and after it. Those could stop at 0.05 eV/Å, so either may be a shelf and no true minimum.", "top_above_the_reactants_eV": {"rev-vdW-DF2": 0.8, "r²SCAN+rVV10": 0.83, "optB88-vdW": 0.69, "RPBE": 0.87, "range": "0.18 eV, 23% of their mean size (0.14 eV without RPBE)"}, "reaction_energy_eV": {"rev-vdW-DF2": -0.53, "r²SCAN+rVV10": -0.61, "optB88-vdW": -0.67, "RPBE": -0.39, "range": "0.28 eV, 51% of their mean size (0.14 eV without RPBE)", "signs": "agree"}, "rates": {"about": "By transition-state theory, at kT/h over the highest in free energy of the top and the two sides, with no tunnelling, diffusion or count of equivalent paths. Where two fragments meet, a constant is per site, and is to be multiplied by both coverages. The adsorbate's atoms vibrate harmonically on a rigid slab, with imaginary modes and those under 50 cm⁻¹ raised to that, which understates the entropy of what is loosely bound.", "°C": [200, 300, 400], "forward": {"rev-vdW-DF2_zero_point_change_to_the_top_eV": -0.02, "rev-vdW-DF2_prefactor_over_the_top_at_300_°C_per_s": "2.7e+12", "log10_rate_constant_per_s": {"rev-vdW-DF2": [4.1, 5.6, 6.6], "r²SCAN+rVV10": [3.8, 5.3, 6.4], "optB88-vdW": [5.3, 6.5, 7.4], "RPBE": [3.4, 5.0, 6.1], "range": [1.9, 1.5, 1.3], "range_without_RPBE": [1.5, 1.2, 1.0]}}, "backward": {"rev-vdW-DF2_zero_point_change_to_the_top_eV": -0.01, "rev-vdW-DF2_prefactor_over_the_top_at_300_°C_per_s": "5.5e+12", "log10_rate_constant_per_s": {"rev-vdW-DF2": [-1.4, 1.1, 2.8], "r²SCAN+rVV10": [-2.5, 0.1, 2.0], "optB88-vdW": [-1.7, 0.8, 2.6], "RPBE": [-0.5, 1.8, 3.4], "range": [2.0, 1.7, 1.4], "range_without_RPBE": [1.1, 1.0, 0.8]}}}, "in_rev-vdW-DF2": {"apart": {"CCNC*": "C to 1 Al and 2 Co (×2); C to 1 Co", "C2*": "C to 1 Al and 2 Co (×2)", "CN*": "C to 1 Al and 2 Co; N to 1 Al and 1 Co"}, "along_the_path": {"before": {"eV_against_the_top_on_the_structures_mesh": -0.48, "parting_C2–N3_Å": 1.38, "bonded": "C to 1 Al and 2 Co; C to 1 Al and 1 Co (×2); N to 1 Al"}, "top": {"eV_against_the_top_on_the_structures_mesh": 0.0, "parting_C2–N3_Å": 1.89, "bonded": "C to 1 Al and 2 Co (×2); N to 1 Al; C to 1 Al and 1 Co"}, "after": {"eV_against_the_top_on_the_structures_mesh": -1.19, "parting_C2–N3_Å": 3.44, "bonded": "C to 1 Al and 2 Co (×2); N to 1 Co; C to 2 Al and 2 Co"}}, "at_the_top": {"bonds_to_the_slab_Å": {"C1–Al(s)": [1.94], "C1–Co(s)": [2.08, 2.08], "C2–Co(s)": [1.94, 2.04], "C2–Al(s)": [1.99], "N3–Al(s)": [2.46], "C4–Co(s)": [1.81], "C4–Al(s)": [2.22]}, "own_bonds_Å": {"C1–C2": 1.33, "N3–C4": 1.22}, "bader_charge_e": -2.24, "bader_charges_e": {"C1": -0.82, "C2": -0.64, "N3": -1.08, "C4": 0.3}, "work_function_eV": {"clean": 5.0, "with_it": 5.49}, "d_band_centre_of_the_bonded_atoms_when_clean_eV": -0.72, "largest_move_of_a_slab_atom_Å": 0.33, "wavenumbers_cm-1": "331i 122 268 308 370 378 422 446 531 602 1462 1692", "structure_Å": "C1 0.00 0.00 1.34; C2 -1.13 0.69 1.17; N3 -2.62 1.26 2.18; C4 -3.60 1.44 1.48; Al(s) 1.33 -0.88 0.24; Co(s) 0.27 1.49 -0.09; Co(s) -1.24 -0.69 -0.19; Al(s) -2.18 1.69 -0.20; Co(s) -4.56 1.60 -0.05"}}, "doubts": ["Some of these results are doubtful; see the notes after them."], "notes_on_the_results": {"doubts": ["C2* had the program's warning on its electronic state: unconfirmed nonmagnetic state."]}, "run_times": ["a search for a fragment's poses with the learned potential PET-MAD (68 atoms): 382 s on 16 vCPUs (Intel Xeon).", "a search for a step's saddles with the learned potential PET-MAD (68 atoms): 611 s on 16 vCPUs (AMD EPYC).", "rev-vdW-DF2 search for a saddle and its ends in our DFT code, with the learned potential PET-MAD choosing the steps, 2 runs (68 atoms): 428 to 618 s each on 16 vCPUs (Intel Xeon).", "rev-vdW-DF2 relaxation of a slab in our DFT code (64 atoms): 17 s on 16 vCPUs (AMD EPYC).", "rev-vdW-DF2 single point on a slab in our DFT code, with a search for lower electronic states, 3 runs (64 to 68 atoms): 11 to 434 s each on 16 vCPUs (AMD EPYC).", "r²SCAN+rVV10 single point on a slab in our DFT code, with a search for lower electronic states, 2 runs (64 to 68 atoms): 62 to 108 s each on 16 vCPUs (AMD EPYC).", "optB88-vdW single point on a slab in our DFT code, with a search for lower electronic states, 2 runs (64 to 68 atoms): 23 to 27 s each on 16 vCPUs (AMD EPYC, Intel Xeon).", "RPBE single point on a slab in our DFT code, with a search for lower electronic states, 2 runs (64 to 68 atoms): 15 to 38 s each on 16 vCPUs (AMD EPYC, Intel Xeon).", "searches for saddles and their ends with a learned potential, and not DFT (68 atoms): 21 s on one shared H100.", "rev-vdW-DF2 force constants of an adsorbate by finite differences in our DFT code (68 atoms): 311 s on 16 vCPUs (Intel Xeon)."]}